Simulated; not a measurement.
{"formula": "Fe4Te3Se", "space_group": "P1", "property": "refractive index and optical absorption", "method": {"name": "r²SCAN+rVV10 by independent particles, moved to HSE06's gap, without excitons, local fields, phonons or spin–orbit coupling", "program": "dft", "known_error": "We have no test on magnets, and in our tests on 54 other crystals with direct gaps over 1.2 eV, it missed the refractive index measured below the gap by 3% on average."}, "notes": ["HSE06 can open a false gap in a magnetic chalcogenide, pnictide or intermetallic compound of V, Cr, Fe, Co or Ni that is really a metal, or make a real gap far too wide: in one of our tests three times the measured one.", "The onsets share the error of HSE06's gap. In our tests on 44 magnetic insulators of 3d metals, HSE06 missed the measured gap, mostly an edge of absorption, by 0.7 eV on average, and was usually too wide.", "The remaining notes are on the crystal's structure and ground state.", "In square sheets of Fe in tetrahedra, r²SCAN gives moments that are too large, and often a gap. Real crystals with such sheets are mostly metals, with smaller moments or, as in FeSe and LiFeAs, no magnetic order.", "r²SCAN+rVV10 can choose the wrong magnetic order, or give one to a crystal that really has none."], "caution": "Some of these results are doubtful; see the notes after them.", "values": {"refractive_index_at_long_wavelengths": 3.4, "electronic_permittivity": 11.5, "refractive_index_at_589_nm": 4.02, "refractive_index_at_589_nm_by_polarisation": {"at 6° from b": 3.23, "at 5° from c": 4.18, "perpendicular to the bc plane": 4.57}, "birefringence_at_long_wavelengths": 0.716, "birefringence_at_589_nm": 1.339, "abbe_number": null, "onset_of_direct_absorption_at_1_per_μm_eV": 1.5, "onset_above_band_gap_eV": 0.0, "onset_of_direct_absorption_at_10_per_μm_eV": 1.71, "direct_absorption_at_589_nm_per_μm": 22, "efficiency_of_an_ideal_solar_cell_0.5_μm_thick_by_direct_absorption_percent": 32.0}, "structure": {"cell": {"a": 3.953, "b": 6.256, "c": 7.76, "alpha": 89.13, "beta": 88.26, "gamma": 87.98}, "sites": [["Fe", "1a", 0, 0, 0], ["Fe", "1a", 0.0315, 0.0142, 0.5096], ["Fe", "1a", 0.4672, 0.9983, 0.7474], ["Fe", "1a", 0.5069, 0.0008, 0.2634], ["Te", "1a", 0.4859, 0.269, 0.0021], ["Te", "1a", 0.5261, 0.29, 0.5003], ["Te", "1a", 0.9719, 0.7225, 0.7546], ["Se", "1a", 0.0191, 0.7777, 0.2602]], "relaxed_in": "r²SCAN+rVV10", "starting_structure": "a calculated one from the Materials Project"}, "ground_state": {"method": "r²SCAN+rVV10", "program": "dft", "energy_above_hull_meV_per_atom": 0, "magnetic_order": "antiferromagnetic"}, "notes_on_the_results": {"notes": ["Every transition is moved up by 0.88 eV, which makes the least direct gap 1.50 eV, as in HSE06. That is also its band gap.", "The transition across r²SCAN+rVV10's least direct gap is weak: its Kane energy 2|p|²/m is 0.02 eV, as a mean over polarisations. No transition at that point up to 3.0 eV higher has a mean Kane energy of 1 eV.", "The polarisations' onsets lie close together: their spread, from where one reaches 1 per μm to where all do, is 0.06 eV.", "Up to 8 eV, the mean ε₂, smoothed by 0.1 eV, has a peak of 15 at 2.5 eV.", "Light of 589 nm lies above the direct gap, so the index there is the real part of a complex one, which we haven't tested and which can change fast with the wavelength. The mean index doesn't rise from 656 nm to 486, where it is 4.33 and 3.69, so it has no Abbe number.", "Sunlight (AM1.5G) offers 29.0 mA/cm² above the band gap of 1.50 eV, of which a film 500 nm thick on a mirror, with no reflection at its front, absorbs 29.0. With only the radiative loss of a perfect absorber with that gap, a film's efficiency would be 32.0%. That is as uncertain as the absorption near the edge.", "The shift exceeds the gap that it corrects, so the strength of the absorption near the edge is uncertain. Where that absorption is strong, the index is uncertain too, even at long wavelengths. In a magnet one shift for all transitions is crude, and those within an ion's own shell, which colour many such crystals, are missing. Local fields would lower the index and the absorption most for light polarised perpendicular to its layers. In our tests on four layered semiconductors, that index less the one within the layers was 0.2 to 0.6 too high, so a large birefringence may be half the real one, and a small one many times too small or of the wrong sign. If p, d or f levels of Te form a band edge, spin–orbit coupling mixes them, which can brighten a weak or forbidden transition, though not one that parity forbids.", "The remaining notes are on the crystal's structure and ground state.", "The crystal's relaxation began in space group Pmm2 with 8 atoms in the primitive cell, and didn't keep that symmetry."]}, "run_times": {"this_property": ["HSE06 single point with band energies (16 atoms, 24 k-points, bands at 8 k-points, spin-polarised): 2.3 min on 16 vCPUs (AMD EPYC).", "r²SCAN+rVV10 single point with independent-particle optics (16 atoms, 120 k-points, 60-point k-mesh for the optics, 239 bands, k·p interpolation between the k-points, spin-polarised): 2.6 min on 16 vCPUs (AMD EPYC).", "r²SCAN+rVV10 single point with independent-particle optics (16 atoms, 120 k-points, 1 k-point for the optics, 64 empty bands, spin-polarised): 3.1 min on 16 vCPUs (AMD EPYC).", "Together these used 2.1 vCPU-hours."]}}